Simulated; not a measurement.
{"material": "amorphous Zr₅₄Ta₂₄Ti₂₂ oxide", "nominal_atomic_percent": {"O": 67.95, "Ta": 7.69, "Ti": 7.05, "Zr": 17.31}, "how_its_cells_were_made": "The learned potential PET-MAD-S 1.6 cooled 6 melts of about 102 atoms (starting temperature 3500 to 4400 K) at 78 to 97 K/ps, with its pressure corrected to DFT's, to 45% of their starting temperature, and then to 300 K in a few ps. VASP, in r²SCAN+rVV10 without spin, then relaxed each glass's atoms and volume at 0 K. Springs kept the hot anions from pairing. So fast a quench leaves more disorder than a real glass has, and the composition may really crystallise or unmix.", "cell": "Number 3 of 6. One cell's values scatter about the glass's.", "atoms_in_the_cell": {"O": 68, "Ta": 8, "Ti": 7, "Zr": 17}, "structure": {"method": "A learned potential's quench, last relaxed in r²SCAN+rVV10 by our DFT code.", "cubic_cell_side_angstrom": 10.791, "positions_angstrom": {"O": [[10.11, 5.12, 10.77], [9.69, 3.96, 6.18], [3.04, 5.97, 9.94], [7.5, 0.73, 6.89], [7.81, 5.97, 6.43], [4.81, 5.33, 8.31], [10.09, 6.84, 5.83], [9.33, 3.74, 8.54], [7.21, 6.72, 3.18], [5.63, 5.1, 1.9], [1.2, 2.19, 7.91], [9.45, 8.65, 8.32], [2.1, 5.73, 4.4], [0.15, 3.29, 2.43], [0.97, 10.05, 7.82], [10.74, 0.68, 0.1], [0.09, 6.58, 8.1], [4.27, 6.31, 6.23], [5.92, 5.0, 4.64], [6.26, 2.88, 2.49], [4.72, 1.23, 1.21], [7.58, 10.49, 4.31], [2.12, 1.63, 10.6], [9.34, 1.37, 3.15], [9.09, 9.16, 6.02], [3.66, 9.48, 5.08], [5.15, 1.72, 8.72], [3.31, 1.04, 6.51], [0.92, 7.63, 10.5], [7.0, 3.19, 7.03], [3.02, 5.03, 1.64], [1.99, 7.94, 6.9], [7.82, 3.03, 4.25], [3.72, 3.98, 3.82], [8.18, 4.43, 1.42], [6.7, 8.4, 5.53], [4.48, 3.39, 6.38], [3.93, 8.26, 0.96], [5.57, 1.0, 4.66], [2.17, 4.63, 7.3], [9.92, 1.4, 5.65], [3.9, 8.35, 8.56], [1.23, 3.2, 4.73], [4.85, 10.23, 10.4], [0.66, 0.1, 3.28], [6.56, 8.25, 8.64], [8.38, 2.32, 10.56], [4.28, 7.15, 3.45], [9.1, 5.14, 3.64], [2.92, 0.16, 8.95], [9.12, 7.11, 1.16], [6.58, 4.35, 9.93], [0.61, 9.3, 5.22], [8.51, 5.98, 9.01], [2.52, 2.52, 2.33], [2.73, 10.56, 2.02], [6.73, 8.55, 0.96], [9.77, 0.89, 8.64], [4.19, 3.32, 10.63], [5.35, 10.19, 6.85], [9.14, 8.72, 3.32], [9.33, 9.28, 0.04], [0.75, 5.76, 2.17], [5.49, 6.69, 10.64], [5.35, 9.58, 2.95], [7.47, 10.6, 9.32], [1.68, 8.05, 2.52], [7.93, 0.08, 1.43]], "Ta": [[7.15, 4.58, 3.18], [8.39, 4.23, 10.18], [8.75, 0.46, 10.44], [0.04, 8.31, 6.92], [0.98, 0.8, 9.06], [1.82, 4.34, 3.1], [5.61, 9.86, 4.87], [4.06, 1.32, 10.13]], "Ti": [[8.39, 8.87, 1.56], [3.95, 5.78, 4.53], [9.43, 5.45, 7.34], [4.36, 10.08, 1.47], [4.79, 5.06, 10.06], [9.78, 5.51, 1.76], [5.24, 8.4, 9.8]], "Zr": [[9.86, 7.34, 9.92], [3.14, 9.78, 7.21], [8.9, 2.21, 7.23], [2.88, 6.32, 7.9], [5.99, 4.9, 6.69], [9.75, 10.48, 4.47], [5.51, 1.63, 6.72], [4.38, 3.3, 1.91], [7.32, 1.26, 3.1], [9.92, 3.08, 4.3], [8.36, 7.37, 4.81], [5.58, 7.14, 1.93], [2.45, 2.92, 6.36], [7.58, 9.57, 7.53], [1.03, 1.37, 1.74], [2.21, 6.88, 0.95], [2.04, 9.41, 3.72]]}}, "density": {"method": "The volume that VASP's r²SCAN+rVV10 gave after the learned potential's quench.", "known_error": "It was 4% from the measured density (root mean square) in 45 oxide glasses and dense films.", "g_per_cm3": 5.84}, "thermal_conductivity": {"method": "Calculated by the harmonic theory of Allen and Feldman, in r²SCAN+rVV10 without spin, by our plane-wave PAW DFT code. That relaxed the cell's atoms again at its volume, to 0.003 eV/Å, and found its force constants by perturbation theory, at 500 eV and Γ. They were interpolated to 4×4×4 wavevectors, with the long-ranged forces of the Born charges. A mode's diffusivity sums its couplings to the others by the heat flux, and we gave that sum's delta function a Gaussian's standard deviation of 1.2 meV, which is four spacings of the lower half of the modes. The modes have Bose–Einstein statistics, and the structure is frozen at every temperature. Anharmonicity, the long free paths of sound waves, any electrons' heat and a film's interfaces are left out.", "known_error": "It usually reads low, and it failed its check on films. For about 55 bulk oxide glasses at room temperature, it gave a median 0.8 of the measured value, and 0.65 to 1.1 for eight in ten. About a quarter of those were measured as diffusivities, which we multiplied by our own heat capacities. For 19 oxide and nitride films the median was 0.8 too, but that range was 0.5 to 1.6, and it predicted the changes between one laboratory's films no better than assuming none. In–Zn and In–Ga–Zn oxides read 0.45 to 0.75, and no oxide of Hf or Zr could be checked. Other temperatures are nearly unchecked, and the cold values can be much lower still, as Si₃N₄'s was at 100 K.", "at_300_k_w_per_m_k": 0.95, "along_x_y_and_z_at_300_k_w_per_m_k": [0.96, 0.973, 0.917], "by_temperature_w_per_m_k": {"100 K": 0.438, "150 K": 0.63, "200 K": 0.773, "250 K": 0.876, "300 K": 0.95, "400 K": 1.04, "500 K": 1.1, "600 K": 1.13}}, "dielectric_response": {"method": "Perturbation theory in r²SCAN+rVV10 by our DFT code, on a shifted 2×2×2 mesh, with the ions' part from the harmonic modes at Γ. One soft mode can dominate that part in a cell.", "known_error": "These weren't themselves checked against measurements. In 356 oxide cells both constants were a median 2% above those of a method in VASP, whose static constant erred by about 25% against measured oxides. That one was 1.6 to 1.8 times too high for five of nine films with much La or Zr, and only 0.4 to 0.6 of the four highest measured constants, those of Nb₂O₅, SrTa₂O₆, LaLuO₃ and a bismuth borate.", "electronic_dielectric_constant": 4.73, "static_dielectric_constant": 20.5, "mean_born_charges_e": {"O": -2.54, "Ta": 6.02, "Ti": 4.9, "Zr": 5.32}}, "run_times": ["r²SCAN+rVV10 relaxation, perturbation theory with a field and Allen–Feldman sums in our DFT code (100 atoms): 529 s on 16 vCPUs (AMD EPYC)."]}